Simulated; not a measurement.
{"formula": "YZr4O9", "space_group": "P1", "property": "surface energy and band edges", "of": {"face": "(1 0 -1)", "terminations": ["half a plane of O, with 2 O at 0.21 Å and Zr at 0.72 Å beneath it as cut", "half a plane of O, with 4 O at 1.27 Å beneath it as cut"]}, "method": {"name": "r²SCAN on a slab, with HSE06 for the band edges that are marked so", "program": "dft", "known_error": "We haven't tested such a face's values against measurement."}, "notes": ["The slab was started in the crystal's magnetic order, and no other was tried at the face.", "The cut leaves half of one plane on each side, and a face that ends in a whole plane can have very different values.", "The cut breaks 14.5 Zr–O (2.04 to 2.53 Å) and 3.6 Y–O (2.23 to 2.25 Å) bonds per nm², for the two new faces together.", "The slab's two sides differ, so its energy and stress are their means, and any pair of numbers is in the order of the terminations.", "The slab's atoms weren't shaken in DFT, so any distortion that orders the orbitals at the face may have been missed. In our tests with a U on six faces whose ions have a choice of orbitals, shaking lowered two surface energies, by 12 and 23%.", "The slab is bare and stoichiometric. A learned potential (PET-OMat) chose its cut and starting positions, from which r²SCAN relaxed it, with its middle held. A reconstruction may have been missed.", "The remaining notes are on the crystal's structure and ground state.", "r²SCAN can choose the wrong magnetic order, or give one to a crystal that really has none."], "caution": "Some of these results are doubtful; see the notes after them.", "structure": {"cell": {"a": 5.193, "b": 6.144, "c": 6.252, "alpha": 80.55, "beta": 69.04, "gamma": 67.4}, "sites": [["Y", "1a", 0, 0, 0], ["Zr", "1a", 0.2536, 0.4237, 0.2126], ["Zr", "1a", 0.3607, 0.8475, 0.4292], ["Zr", "1a", 0.6423, 0.2449, 0.5503], ["Zr", "1a", 0.7587, 0.6566, 0.7957], ["O", "1a", 0.0544, 0.1662, 0.2788], ["O", "1a", 0.2235, 0.4902, 0.548], ["O", "1a", 0.3895, 0.7348, 0.1248], ["O", "1a", 0.4248, 0.9717, 0.7242], ["O", "1a", 0.5731, 0.0855, 0.2925], ["O", "1a", 0.6477, 0.3435, 0.8847], ["O", "1a", 0.7289, 0.5792, 0.4826], ["O", "1a", 0.9488, 0.935, 0.6652], ["O", "1a", 0.9968, 0.6279, 0.0086]], "relaxed_in": "r²SCAN", "starting_structure": "a calculated one from the Materials Project", "slab": {"atoms": 84, "thickness_A": 18.8, "surface_cell": {"a": 6.14, "b": 9.45, "gamma": 71.3}}}, "values": {"mean_surface_energy_J_per_m2": 0.86, "ionisation_energy_eV": null, "electron_affinity_eV": null, "mean_tensile_surface_stress_averaged_over_directions_N_per_m": 1.9, "outer_atoms_move_out_from_slab_middle_A": [{"O": 0.16}, {"O": -1.1}]}, "ground_state": {"method": "r²SCAN", "program": "dft", "energy_above_hull_meV_per_atom": 83, "magnetic_order": "ferromagnetic", "kind_of_order_is_decided_in_this_method": false}, "notes_on_the_results": {"notes": ["Once relaxed, the slab seems to have an electric field inside, which tilts its levels from one face to the other. So its levels are unreliable, and aren't given as values.", "Relaxing forms new Y–O bonds of 2.19 Å in place of severed ones.", "It moves O atoms by up to 1.6 Å, so the values are of a face that has rearranged, and may no longer end as it was cut.", "The surface energy isn't converged with thickness, or else the two slabs' spins or orbitals are in different states: a thinner slab gives 0.95 J/m².", "The surface stress isn't converged with thickness: a thinner slab gives 2.5 N/m.", "Another cut of this face gives 0.83 J/m², as the mean of its two sides.", "The remaining notes are on the crystal's structure and ground state.", "The magnetic order is undecided, since the lowest states are too close to rank with confidence.", "The gap depends on the order: in r²SCAN and on the same k-points, another state, with opposed spins and no net moment, has a gap that is 0.12 eV wider.", "In r²SCAN, a gap as narrow as this crystal's is often half the real one, or less."]}, "run_times": {"this_property": ["The learned potential PET-OMat, first guess at the structure, which DFT may not use (14 atoms): 11 s on 4 vCPUs (AMD EPYC).", "The learned potential PET-OMat, screening and relaxations of candidate slabs, 3 runs (at most 96 atoms): from 75 s (1 face) to 5.7 min (20 faces) on 16 vCPUs (Intel Xeon), summing to 9.3 min.", "r²SCAN single point, 6 runs (spin-polarised): from 4 s (28 atoms, 90 k-points) to 12 s (28 atoms, 648 k-points) on one H100 GPU, summing to 48 s.", "r²SCAN single point (14 atoms, 165 k-points, spin-polarised): 28 s on 4 vCPUs (AMD EPYC 9R45).", "r²SCAN single point, 3 runs (84 atoms, 54 k-points, spin-polarised, cell with vacuum): 6.9 to 8.9 min each on 32 vCPUs (AMD EPYC), summing to 23 min.", "r²SCAN single point, 3 runs (84 atoms, 15 k-points, spin-polarised, cell with vacuum): 3.6 to 9.3 min each on 16 vCPUs (AMD EPYC), summing to 18 min.", "r²SCAN relaxation in a fixed cell, 4 runs (spin-polarised, cell with vacuum): from 3.1 min (56 atoms, 12 k-points, 8 steps) to 5.9 min (84 atoms, 12 k-points, 8 steps) on 16 vCPUs, summing to 17 min.", "r²SCAN relaxation in a fixed cell, 6 runs (spin-polarised, cell with vacuum): from 76 s (28 atoms, 20 k-points, 7 steps) to 8.9 min (126 atoms, 8 k-points, 8 steps) on 16 vCPUs (AMD EPYC), summing to 29 min.", "r²SCAN single point, 16 runs (spin-polarised): from 14 s (14 atoms, 190 k-points) to 8.6 min (84 atoms, 54 k-points, cell with vacuum) on 16 vCPUs (AMD EPYC), summing to 43 min.", "r²SCAN single point (126 atoms, 36 k-points, spin-polarised, cell with vacuum): 11 min on 32 vCPUs (AMD EPYC).", "r²SCAN single point with band energies, 3 runs (bands at 17 k-points, spin-polarised, cell with vacuum): from 4.1 min (84 atoms, 15 k-points) to 8.4 min (126 atoms, 10 k-points) on 16 vCPUs (AMD EPYC), summing to 21 min.", "HSE06 single point with band energies (14 atoms, 48 k-points, bands at 6 k-points, spin-polarised): 42 s on 16 vCPUs (AMD EPYC).", "r²SCAN single point with band energies, 2 runs (14 atoms, bands at 1 k-point, spin-polarised): 30 s (48 k-points) and 57 s (126 k-points) on 4 vCPUs (Intel Xeon Platinum 8488C).", "HSE06 single point, 4 runs (spin-polarised, cell with vacuum): from 3.3 min (56 atoms, 6 k-points) to 12 min (84 atoms, 6 k-points) on 16 vCPUs (AMD EPYC), summing to 28 min.", "Together these used 62 vCPU-hours and 48 s of an H100.", "These runs were for 5 cuts of its faces together."]}}